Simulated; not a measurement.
{"material": "amorphous La₄₈Hf₂₅Al₁₇Mg₁₀ oxynitride with 29% N", "family": "amorphous high-κ oxides", "design": {"base": "La", "second": "Al", "second_percent": 17, "third": "Hf", "third_percent": 25, "fourth": "Mg", "fourth_percent": 10, "nitrogen": 29}, "nominal_atomic_percent": {"Al": 7.16, "Hf": 10.52, "La": 20.21, "Mg": 4.21, "N": 16.79, "O": 41.11}, "method": "One cell of this glass, which learned potentials quenched from the melt and DFT then relaxed. One cell's values scatter about the glass's. Springs kept the hot anions from pairing. So fast a quench leaves more disorder than a real glass has, and the composition may really crystallise or unmix. VASP then calculated the cells in r²SCAN+rVV10 at one k-point, without spin. A cell counts as relaxed if no force is over 0.15 eV/Å. A learned potential proposes how the ions follow a strain or a field, and directions in which it slides are pinned. That can leave one cell's modulus a fifth too high. The moduli are Voigt's averages, an upper bound. Neighbours are counted within 1.32 times the cation's usual distance to its three nearest anions, and their means are over the cations. The mean bond length averages each kind of bond's median. The formation energy is from the elements' crystals and molecules, whose runs had their own cutoff and k-meshes, with no correction. The electrons' responses are plain r²SCAN's. The spectrum is of independent electrons on a finer mesh, with the empty bands raised by HSE06's shift. Tauc's line is fitted where α is 30,000 to 200,000 per cm, and no gap is given where it ends well below the cells' lowest transitions. The index is at 633 nm, from ε∞ in a finite field, with that spectrum's dispersion.", "check_against_measurements": {"summary": "Against measurements on dense films and bulk glasses of oxides and oxynitrides, this method's mean error, and its root-mean-square error in a change, were: density 1% low and 5% (45 cases); Young's modulus 18% low and 21% (29 cases); index 1% high and 3% (34 cases); dielectric constant κ 3% low and 37% (76 cases); Tauc gap 13% low and 23% (31 cases, and 1 with no value). Over amorphous materials of all sorts, they were 1% high and 2% for 50 bond lengths, and 1% high and 13% for 53 coordination numbers. No formation energy or thermal conductivity was compared.", "properties": {"density": {"bar": "met", "least_change_taken_as_resolved": "12%"}, "Young's modulus": {"bar": "missed, with an error in a change of 21% (23% among films), against a bar of 11% and 64% for predicting no change", "least_change_taken_as_resolved": "26%"}, "refractive index": {"bar": "missed, with an error in a change of 4.1% among films, against a bar of 3.5% and 19% for predicting no change", "least_change_taken_as_resolved": "7%"}, "dielectric constant κ": {"bar": "missed, with an error in a change of 37% (45% among films), against a bar of 15% and 90% for predicting no change", "least_change_taken_as_resolved": "57%"}, "Tauc gap": {"bar": "missed, with an error in a change of 23%, against a bar of 9% and 39% for predicting no change", "least_change_taken_as_resolved": "26%"}, "mean bond length": {"bar": "missed, with an error in a change of 2.7% among films, against a bar of 2% and 22% for predicting no change", "least_change_taken_as_resolved": "4%"}, "mean coordination number": {"bar": "missed, with an error in a change of 13% (15% among films), against a bar of 10% and 69% for predicting no change", "least_change_taken_as_resolved": "17%"}}}, "known_limit": "In the comparison with measurements, five of nine films with much La or Zr had a calculated κ of 1.6 to 1.8 times the measured one, though two of LaLuO₃ had a third too little. So a rise in κ that comes from adding either may not be real.", "atoms_in_the_cell": {"Al": 8, "Hf": 10, "La": 21, "Mg": 4, "N": 17, "O": 42}, "density_g_per_cm3": 6.385, "youngs_modulus_gpa": 97.54, "mean_coordination": 5.721, "mean_bond_length_angstrom": 2.313, "formation_energy_ev_per_atom": -2.914, "static_dielectric_constant": 21.965, "refractive_index": 2.185, "tauc_gap_ev": 3.543, "bulk_modulus_gpa": 94.398, "shear_modulus_gpa": 36.731, "electronic_dielectric_constant": 4.543, "hse06_gap_between_levels_at_gamma_ev": 3.15, "failures": [], "structure_from_the_learned_potential": {"cubic_cell_side_angstrom": 11.593, "positions_angstrom": {"Al": [[2.4, 11.355, 7.433], [9.419, 2.11, 5.187], [3.866, 2.259, 2.415], [11.097, 4.453, 3.466], [1.749, 5.066, 8.49], [11.05, 11.483, 6.705], [6.288, 10.039, 2.055], [11.206, 0.716, 0.45]], "Hf": [[5.439, 1.18, 8.584], [7.981, 6.205, 10.019], [5.78, 8.648, 9.712], [4.542, 3.988, 6.764], [0.83, 9.073, 1.153], [11.347, 6.82, 9.749], [7.94, 3.16, 8.362], [3.376, 7.118, 6.827], [0.619, 8.484, 7.168], [5.134, 9.88, 7.085]], "La": [[2.915, 5.859, 3.474], [9.316, 10.626, 3.941], [9.169, 9.255, 11.348], [5.631, 1.111, 4.547], [8.931, 6.891, 2.154], [11.437, 7.639, 4.21], [10.146, 3.891, 11.029], [8.747, 7.72, 7.026], [7.404, 4.478, 4.324], [8.133, 10.974, 7.888], [3.91, 11.297, 11.235], [1.815, 2.307, 5.072], [5.158, 4.298, 10.162], [5.344, 7.075, 1.176], [3.117, 9.667, 4.087], [0.885, 2.018, 8.729], [1.708, 3.782, 0.626], [2.961, 7.161, 10.285], [10.628, 4.768, 6.647], [6.888, 1.559, 0.521], [6.592, 8.045, 4.477]], "Mg": [[0.073, 10.148, 9.556], [9.476, 1.03, 9.827], [1.909, 0.558, 2.197], [10.122, 2.202, 2.333]], "N": [[6.86, 6.235, 2.795], [3.338, 0.931, 3.662], [5.874, 3.288, 8.121], [6.048, 6.579, 10.585], [5.659, 10.603, 9.031], [0.706, 4.897, 10.077], [7.562, 1.331, 8.942], [0.802, 8.002, 11.049], [1.401, 6.89, 8.273], [9.522, 0.44, 5.836], [5.824, 11.291, 0.873], [3.588, 5.158, 8.41], [1.897, 8.03, 5.624], [4.468, 8.17, 8.274], [1.054, 0.76, 6.653], [7.757, 4.182, 10.196], [11.071, 3.952, 1.724]], "O": [[7.434, 6.247, 5.915], [2.943, 1.756, 0.968], [10.849, 7.037, 6.343], [9.791, 5.557, 3.921], [5.602, 2.449, 2.324], [9.551, 6.581, 11.246], [10.061, 2.801, 8.943], [5.945, 0.292, 6.731], [8.678, 10.897, 10.228], [8.708, 3.326, 6.326], [5.133, 1.834, 10.535], [0.476, 1.882, 11.05], [7.018, 10.645, 3.59], [3.475, 2.422, 6.567], [3.506, 10.724, 6.229], [9.528, 5.918, 8.582], [0.852, 5.355, 4.181], [2.254, 10.431, 1.463], [7.024, 9.337, 6.53], [9.571, 1.505, 0.341], [10.918, 3.047, 4.643], [4.402, 8.828, 11.197], [10.631, 8.925, 2.072], [1.709, 7.943, 2.645], [3.439, 5.624, 0.575], [1.538, 9.983, 8.242], [3.898, 5.615, 5.57], [4.568, 8.389, 5.59], [11.361, 10.652, 11.456], [8.598, 2.079, 3.595], [8.991, 8.378, 4.284], [10.729, 0.029, 8.529], [2.86, 3.686, 2.871], [10.685, 8.576, 8.802], [5.658, 3.356, 5.165], [4.997, 8.935, 2.765], [7.453, 8.802, 1.375], [7.816, 8.238, 9.289], [11.028, 9.789, 6.009], [3.21, 0.666, 8.76], [11.527, 0.782, 2.19], [1.049, 3.921, 7.304]]}}, "structure_relaxed_by_dft": {"cubic_cell_side_angstrom": 11.55, "positions_angstrom": {"Al": [[2.328, 11.268, 7.457], [9.418, 2.096, 5.206], [3.892, 2.24, 2.398], [11.108, 4.379, 3.499], [1.778, 5.041, 8.447], [10.954, 11.421, 6.724], [6.268, 9.981, 1.986], [11.132, 0.7, 0.481]], "Hf": [[5.218, 1.29, 8.372], [7.957, 6.21, 9.949], [5.745, 8.713, 9.678], [4.558, 4.012, 6.774], [0.822, 9.037, 1.146], [11.311, 6.777, 9.711], [7.943, 3.214, 8.346], [3.373, 7.092, 6.812], [0.613, 8.443, 7.125], [5.088, 9.864, 7.001]], "La": [[2.958, 5.846, 3.469], [9.342, 10.535, 3.951], [9.105, 9.246, 11.294], [5.852, 1.097, 4.34], [8.922, 6.802, 2.164], [11.428, 7.553, 4.182], [10.106, 3.872, 11.026], [8.737, 7.737, 6.976], [7.368, 4.459, 4.375], [8.005, 10.983, 7.909], [3.814, 11.285, 11.16], [1.991, 2.267, 5.187], [5.149, 4.322, 10.181], [5.337, 7.046, 1.156], [3.116, 9.671, 4.026], [0.869, 2.029, 8.744], [1.722, 3.779, 0.648], [2.966, 7.154, 10.224], [10.651, 4.745, 6.612], [6.903, 1.419, 0.203], [6.564, 8.01, 4.446]], "Mg": [[0.066, 10.052, 9.55], [9.437, 1.034, 9.78], [1.867, 0.6, 2.223], [10.036, 2.196, 2.354]], "N": [[6.859, 6.157, 2.757], [3.361, 0.915, 3.668], [5.919, 3.419, 8.083], [6.025, 6.617, 10.526], [5.583, 10.646, 8.937], [0.727, 4.837, 10.015], [7.485, 1.402, 8.907], [0.794, 7.974, 10.985], [1.387, 6.845, 8.217], [9.439, 0.424, 5.852], [5.76, 11.21, 0.808], [3.607, 5.226, 8.351], [1.887, 8.016, 5.579], [4.451, 8.176, 8.227], [1.01, 0.748, 6.656], [7.739, 4.193, 10.226], [11.031, 3.939, 1.747]], "O": [[7.369, 6.242, 5.907], [2.914, 1.76, 0.976], [10.823, 6.997, 6.318], [9.788, 5.466, 3.975], [5.626, 2.394, 2.225], [9.526, 6.55, 11.18], [10.058, 2.779, 8.923], [5.908, 0.321, 6.621], [8.475, 11.002, 10.413], [8.727, 3.34, 6.316], [5.015, 1.863, 10.363], [0.472, 1.853, 11.051], [7.052, 10.583, 3.495], [3.646, 2.299, 6.93], [3.424, 10.699, 6.231], [9.431, 5.858, 8.489], [0.895, 5.303, 4.197], [2.205, 10.422, 1.489], [6.997, 9.333, 6.455], [9.529, 1.544, 0.374], [10.952, 2.967, 4.653], [4.33, 8.831, 11.128], [10.595, 8.887, 2.081], [1.729, 7.89, 2.598], [3.492, 5.531, 0.485], [1.502, 9.906, 8.251], [3.945, 5.625, 5.524], [4.538, 8.391, 5.533], [11.28, 10.603, 11.42], [8.53, 2.111, 3.654], [8.97, 8.29, 4.28], [10.616, 11.501, 8.539], [2.885, 3.667, 2.876], [10.622, 8.5, 8.767], [5.556, 3.308, 5.107], [4.987, 8.899, 2.727], [7.414, 8.72, 1.33], [7.793, 8.295, 9.25], [10.935, 9.737, 5.998], [3.077, 0.585, 8.829], [11.421, 0.734, 2.228], [1.152, 3.88, 7.24]]}}, "run_times": ["melt and quench on the learned potential PET-MAD-S 1.6 (with VASP's single points, to correct its pressure), 6 runs (100 to 102 atoms): 5,078 to 5,524 s each on 4 vCPUs (AMD EPYC).", "r²SCAN+rVV10 relaxation in VASP, 6 runs (100 to 102 atoms): 808 to 2,258 s each on 16 vCPUs (AMD EPYC, Intel Xeon).", "r²SCAN response to a field in VASP, 4 runs (100 to 102 atoms): 1,491 to 4,678 s each on 16 vCPUs (AMD EPYC, Intel Xeon).", "r²SCAN+rVV10 force constants in VASP, 4 runs (100 to 102 atoms): 1,178 to 2,326 s each on 16 vCPUs (AMD EPYC, Intel Xeon).", "r²SCAN+rVV10 elastic constants in VASP, 6 runs (100 to 102 atoms): 1,393 to 5,029 s each on 16 vCPUs (AMD EPYC, Intel Xeon).", "HSE06 levels in VASP, 4 runs (100 to 102 atoms): 278 to 538 s each on 16 vCPUs (AMD EPYC, Intel Xeon).", "r²SCAN optical spectrum in VASP, 4 runs (100 to 102 atoms): 1,055 to 1,469 s each on 16 vCPUs (AMD EPYC, Intel Xeon)."]}